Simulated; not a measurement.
{"formula": "CaPtAl2", "space_group": "R3m", "property": "electric field gradients and quadrupole couplings", "method": {"name": "r²SCAN", "program": "dft", "known_error": "These runs use's own PAW data, which differ from the ground state's."}, "notes": ["The gradients are for atoms at rest. Vzz is the tensor's principal value of largest size. A coupling is the size of eQVzz/h, for the isotope's tabulated quadrupole moment Q (Stone, IAEA, INDC(NDS)-0833, 2021). A site's number counts its element's sites in the structure's order.", "Spin–orbit coupling is left out, which can move the gradients at and beside Pt. In our tests it moved some heavy elements' by next to nothing, and Bi's in Bi₂Se₃ by over half.", "We haven't compared a gradient at Pt with measurement, so the known error doesn't cover it."], "caution": "Some of these results are doubtful; see the notes after them.", "structure": {"cell": {"a": 4.319, "c": 15.925}, "sites": [["Ca", "3a", 0, 0, 0], ["Pt", "3a", 0, 0, 0.1853], ["Al", "3a", 0, 0, 0.5387], ["Al", "3a", 0, 0, 0.8022]], "relaxed_in": "r²SCAN", "starting_structure": "a calculated one from the Alexandria database"}, "values": {"sites": {"Ca": {"Vzz_1e21_V_per_m2": -2.98, "asymmetry": 0.0, "isotope": "43Ca", "quadrupole_coupling_size_MHz": 2.94, "highest_NQR_line_MHz": 0.631}, "Pt": {"Vzz_1e21_V_per_m2": 26.6, "asymmetry": 0.0, "Vzz_axis": "along c"}, "Al1": {"Vzz_1e21_V_per_m2": 4.92, "asymmetry": 0.0, "isotope": "27Al", "quadrupole_coupling_size_MHz": 17.4, "highest_NQR_line_MHz": 5.23}, "Al2": {"Vzz_1e21_V_per_m2": 2.39, "asymmetry": 0.0, "isotope": "27Al", "quadrupole_coupling_size_MHz": 8.49, "highest_NQR_line_MHz": 2.55}}}, "ground_state": {"method": "r²SCAN", "program": "dft", "energy_above_hull_meV_per_atom": 78, "magnetic_order": "none"}, "notes_on_the_results": {"notes": ["By Löwdin's projections in the DFT code, Pt's d orbitals hold 9.06 electrons, and dxy + dx²−y² − (dxz + dyz)/2 − dz² is −0.13, with z along the axis of Vzz. These counts move charge from anions to cations, so they compare only between sites with like neighbours, and to about 0.03 electron. A positive imbalance makes Vzz more positive, but uneven p orbitals, which aren't counted, often outweigh it.", "The gradient at Pt is what is left of large parts that cancel.", "At Ca, Al1 and Al2, a coarser mesh of k-points may change the gradient by up to a quarter, or by 0.04 × 10²¹ V/m² where it is small.", "The remaining notes are on the crystal's structure and ground state.", "The crystal lies 78 meV per atom above another structure of this formula, one built by analogy with a form of CaPtIn₂, in space group Cmcm."]}, "run_times": {"this_property": ["r²SCAN single point with electric field gradients (4 atoms, 16,000 k-points): 1.9 min on 4 vCPUs (Intel Xeon).", "r²SCAN single point with electric field gradients on a coarser k-mesh as a check (4 atoms, 5,324 k-points): 47 s on 4 vCPUs (Intel Xeon).", "r²SCAN single point (4 atoms, 2,560 k-points): 18 s on 4 vCPUs (Intel Xeon).", "Together these used 12 vCPU-minutes."]}}